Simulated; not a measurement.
{"property": "adsorption energy beyond DFT", "adsorbate": "pyridine", "adsorbate_name": "pyridine", "adsorbate_formula": "C5H5N", "surface": "bare monoclinic HfO₂(001)", "series": ["Adsorption of pyridine on bare HfO₂, changing its form and face", "Adsorption of pyridine on monoclinic HfO₂(001), changing how the surface is ended"], "definition": "The energy of the slab with one adsorbate, less those of the relaxed clean slab and the free adsorbate, so that a negative one means binding. It has no zero-point, thermal or spin–orbit term.", "slab": "The slab was cut from the bulk crystal, with 4 trilayers, of which the lowest is held. Its back is bare and relaxed. Its cell has 64 O and 32 Hf, and one adsorbate on one side, which is 0.95 per nm².", "structures": "A value beyond DFT is from single points on r²SCAN+rVV10's lattice and structures, and not at its own minimum. The structure with the adsorbate is the lowest found in which it stays whole, from poses that learned potentials proposed. Its N is bonded to 1 Hf of the surface. Within the slab 1 Hf–O bond opened and 1 Hf–O bond formed.", "methods": {"RPA": "Exact exchange and the RPA's correlation on PBEsol's orbitals, with PAW, cutoffs of 570 eV for the orbitals and 200 eV for the response, and the DFT code's own corrections for that cutoff and for the mesh. It takes the whole slab, without spin, in a cell 24 Å high, with the Γ point, and the free adsorbate in a box. rSE adds renormalised single excitations.", "the functionals": "Plane-wave PAW DFT, with a dipole correction and Gaussian smearing of 0.01 eV, extrapolated to none. r²SCAN+rVV10 relaxed the slabs at a cutoff of 570 eV with the Γ point. rev-vdW-DF2, RPBE-D3, HSE06-D3 and ωB97M-V are self-consistent single points on those structures, at 510 eV (570 for ωB97M-V). D3 is the dftd3 library's, with zero damping for RPBE and Becke–Johnson damping for HSE06. The free adsorbate is in a box, at Γ, relaxed from a conformer that the learned potential OrbMol chose. The DFT code's cutoffs are the middle of a smooth edge, and its single points have its search for lower electronic states. The slab's runs have no spin, and that with the adsorbate was tested for a magnetic state."}, "known_errors": {"beyond DFT": "This sort of face and adsorbate is unchecked against measurements. Against 13 measured energies of small molecules on bare TiO₂, RPA+rSE erred by 0.23 eV (29%) on average, nearly all by binding too strongly, which missed our marks; RPA erred by 0.06 eV (8%) on average, which met our marks; r²SCAN+rVV10 erred by 0.14 eV (18%) in the same cases. rSE can overshoot in bonds to a metal with an empty d shell. In 76 adsorptions on covalent faces, mostly weak ones (with a median of 0.4 eV), correcting a cluster to CCSD(T) moved RPA+rSE by 0.03 eV (6%) on average, and the RPA alone lay 0.09 eV (17%) from the result. In tests of convergence alone, a finer mesh or a higher response cutoff moved the RPA by 0.01 eV (1%) on average.", "the functionals": "Against 25 measured energies of small molecules on bare MgO, TiO₂ and ZnO, r²SCAN+rVV10 passed our check. It missed them by 0.12 eV on average (20% of their mean), always binding too strongly, and changes between like cases by 0.08 eV (23%). The other methods' errors in the energies were 9% in rev-vdW-DF2, 17% in RPBE-D3, 24% in HSE06-D3 and 19% in ωB97M-V. In 76 adsorptions of molecules on silicon and, less often, its oxide and nitride, mostly weak ones, the mean differences from our values corrected to CCSD(T) were 8% (0.05 eV) for r²SCAN+rVV10, 10% for rev-vdW-DF2, 12% for ωB97M-V, 15% for RPBE-D3 and 17% for HSE06-D3. In 70 random cases, two searches that were at least as thorough as this one differed by over 0.05 eV in five (by up to 1.2 eV, or about 50%), and in a sixth only one of them found a minimum with the molecule whole. So a lower structure is missed in a few per cent or more. In 25 cases, 1.3 to 2 times the area moved the energy by 0.02 eV on average (1%), and 0.19 at most. In 27 cases on nine crystalline faces, a slab half as thick again moved it by 0.01 eV on average (1%) and 0.08 at most, but on rutile TiO₂(110) the thickness moved it by up to 0.3 eV (12%)."}, "notes": ["The energies here count from a higher, metastable form."], "adsorption_energy_eV": {"RPA+rSE": -2.13, "RPA": -2.09, "r²SCAN+rVV10": -2.17, "rev-vdW-DF2": -1.86, "RPBE-D3": -1.71, "HSE06-D3": -2.26, "ωB97M-V": -2.18}, "agreement": "All the methods agree on the sign.", "parts_of_RPA+rSE_eV": {"without_correlation": -0.9, "RPA_correlation": -1.19, "single_excitations": -0.04}, "structure": {"about": "In Å, from the slab's nearest atom, with z along the outward normal.", "cell_ang": [[10.179, 0.0, 0.0], [0.0, 10.368, 0.0], [0.0, 0.0, 31.0]], "adsorbate": ["C 3.58 2.64 3.13", "C 3.48 3.97 2.76", "C 2.64 4.31 1.71", "N 1.92 3.39 1.04", "C 2.01 2.10 1.41", "C 2.81 1.69 2.45", "H 4.24 2.33 3.93", "H 4.07 4.74 3.24", "H 2.53 5.34 1.41", "H 1.39 1.40 0.86", "H 2.86 0.64 2.71"], "nearest_atoms_of_the_slab": ["O 0.00 0.00 0.00", "Hf 0.94 4.19 -0.86", "O 2.56 0.20 -1.48", "O 5.11 5.44 0.00", "O 2.41 5.24 -1.57", "O 0.50 2.46 -1.82", "O 2.70 7.87 -0.26", "O -0.19 5.42 0.07", "O 4.68 2.64 -0.05", "Hf 3.92 6.54 -1.12", "Hf 1.26 -1.20 -0.94", "Hf -1.13 1.33 -1.13", "Hf 4.40 1.12 -1.21", "O 5.27 -0.29 -0.05"]}, "run_times": ["the RPA on PBEsol's orbitals, in the DFT code, 2 runs (96 to 107 atoms): 47 to 60 s each on one H200.", "the RPA on PBEsol's orbitals, for the free adsorbate, in the DFT code (11 atoms): 29 s on one H200."]}